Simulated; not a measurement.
{"series": "on Si(100)-(2×1), with one H on each dimer atom: M(OEt)₄ binds at Si–H and loses OEt as EtOH", "what_changes": "the central atom M", "about": "These values are gathered from the members' own records, and the series may have further members that aren't given here. A pair of members is compared in the methods that have both. The methods disagree on it if two put it in opposite orders, each by more than any stated margin, and it's otherwise too close to tell if one is within that margin. Signs are counted likewise. A percentage is null where the mean size is within the margin. Agreement between methods doesn't show that they're right.", "quantities": [{"quantity": "the barrier from the lowest earlier minimum on the surface to the saddle, in eV", "methods_and_checks": ["Plane-wave PAW DFT on slabs in VASP 6.6.1, with no zero-point terms. A learned potential proposed the structures, r²SCAN+rVV10 converged them, and any other method is a single point on those. This sort of step hasn't been checked against measurements. Where 17 of our saddles' energies from the gas were set against experiments, mostly for small molecules on silicon and metals, r²SCAN+rVV10 was off by 0.38 eV on average (70% of their mean size), and too low in 16. On the same structures the error was 0.30 eV (55%) in rev-vdW-DF2, 0.28 eV (51%) in RPBE. These checks, and any counts of repeated searches, are from calculations in our DFT code, another code. On our DFT code's structures for 81 cases, VASP's barriers and energies differed from that code's by a mean 0.016 eV in r²SCAN+rVV10 (1.4% of their mean size), by 0.009 eV or less in HSE06-D3(BJ) and RPBE (under 1%), and by 0.031 eV in rev-vdW-DF2 (3%). In the 38 quickest of 64 cases that were repeated whole, r²SCAN+rVV10's values differed by a median 0.013 eV (1%). But three of those searches ended with another path or site, and had values up to fourfold, or 1.5 eV, apart. RPBE has no dispersion term, so can put a state that dispersion binds, as it does a large adsorbed molecule, far too high. The methods' agreement is therefore also counted without it. A value “on a cluster” is a hybrid's on the slab, corrected to the named method on a cluster that is cut from it, and so isn't independent of that hybrid's."], "members": [{"member": "Ge", "note": "Its own record lists a doubt.", "r²SCAN+rVV10": 1.45, "HSE06-D3(BJ)": 1.42, "rev-vdW-DF2": 1.33, "RPBE": 1.59, "ωB97M-V on a cluster": 1.66}, {"member": "Ti (monomer)", "note": "Its own record lists a doubt.", "r²SCAN+rVV10": 1.22, "HSE06-D3(BJ)": 1.16, "rev-vdW-DF2": 1.17, "RPBE": 1.1, "ωB97M-V on a cluster": 1.39}], "agreement": {"margin": 0.03, "all methods but RPBE and ωB97M-V on a cluster": {"on_each_member's_sign": {"agree": 2, "disagree": 0}, "on_each_pair's_order": {"agree": 1, "disagree": 0}}, "all methods": {"on_each_member's_sign": {"agree": 2, "disagree": 0}, "on_each_pair's_order": {"agree": 1, "disagree": 0}}, "HSE06-D3(BJ) against r²SCAN+rVV10": {"on_each_member's_sign": {"agree": 2, "disagree": 0}, "on_each_pair's_order": {"agree": 1, "disagree": 0}, "mean_difference": -0.045, "mean_absolute_difference_as_percent_of_the_mean_size": 3.4, "mean_absolute_difference_in_changes_between_members_as_percent_of_their_mean_size": 13.0}, "rev-vdW-DF2 against r²SCAN+rVV10": {"on_each_member's_sign": {"agree": 2, "disagree": 0}, "on_each_pair's_order": {"agree": 1, "disagree": 0}, "mean_difference": -0.085, "mean_absolute_difference_as_percent_of_the_mean_size": 6.4, "mean_absolute_difference_in_changes_between_members_as_percent_of_their_mean_size": 30.4}, "RPBE against r²SCAN+rVV10": {"on_each_member's_sign": {"agree": 2, "disagree": 0}, "on_each_pair's_order": {"agree": 1, "disagree": 0}, "mean_difference": 0.01, "mean_absolute_difference_as_percent_of_the_mean_size": 9.7, "mean_absolute_difference_in_changes_between_members_as_percent_of_their_mean_size": 113.0}, "ωB97M-V on a cluster against r²SCAN+rVV10": {"on_each_member's_sign": {"agree": 2, "disagree": 0}, "on_each_pair's_order": {"agree": 1, "disagree": 0}, "mean_difference": 0.19, "mean_absolute_difference_as_percent_of_the_mean_size": 14.2, "mean_absolute_difference_in_changes_between_members_as_percent_of_their_mean_size": 17.4}}}, {"quantity": "the largest rise on the whole way from the reactants to the products, any desorption included, in eV", "methods_and_checks": ["Plane-wave PAW DFT on slabs in VASP 6.6.1, with no zero-point terms. A learned potential proposed the structures, r²SCAN+rVV10 converged them, and any other method is a single point on those. This sort of step hasn't been checked against measurements. Where 17 of our saddles' energies from the gas were set against experiments, mostly for small molecules on silicon and metals, r²SCAN+rVV10 was off by 0.38 eV on average (70% of their mean size), and too low in 16. On the same structures the error was 0.30 eV (55%) in rev-vdW-DF2, 0.28 eV (51%) in RPBE. These checks, and any counts of repeated searches, are from calculations in our DFT code, another code. On our DFT code's structures for 81 cases, VASP's barriers and energies differed from that code's by a mean 0.016 eV in r²SCAN+rVV10 (1.4% of their mean size), by 0.009 eV or less in HSE06-D3(BJ) and RPBE (under 1%), and by 0.031 eV in rev-vdW-DF2 (3%). In the 38 quickest of 64 cases that were repeated whole, r²SCAN+rVV10's values differed by a median 0.013 eV (1%). But three of those searches ended with another path or site, and had values up to fourfold, or 1.5 eV, apart. RPBE has no dispersion term, so can put a state that dispersion binds, as it does a large adsorbed molecule, far too high. The methods' agreement is therefore also counted without it. A value “on a cluster” is a hybrid's on the slab, corrected to the named method on a cluster that is cut from it, and so isn't independent of that hybrid's."], "members": [{"member": "Ge", "note": "Its own record lists a doubt.", "r²SCAN+rVV10": 1.45, "HSE06-D3(BJ)": 1.42, "rev-vdW-DF2": 1.33, "RPBE": 2.05, "ωB97M-V on a cluster": 1.66}, {"member": "Ti (monomer)", "note": "Its own record lists a doubt.", "r²SCAN+rVV10": 1.3, "HSE06-D3(BJ)": 1.16, "rev-vdW-DF2": 1.22, "RPBE": 1.7, "ωB97M-V on a cluster": 1.39}], "agreement": {"margin": 0.03, "all methods but RPBE and ωB97M-V on a cluster": {"on_each_member's_sign": {"agree": 2, "disagree": 0}, "on_each_pair's_order": {"agree": 1, "disagree": 0}}, "all methods": {"on_each_member's_sign": {"agree": 2, "disagree": 0}, "on_each_pair's_order": {"agree": 1, "disagree": 0}}, "HSE06-D3(BJ) against r²SCAN+rVV10": {"on_each_member's_sign": {"agree": 2, "disagree": 0}, "on_each_pair's_order": {"agree": 1, "disagree": 0}, "mean_difference": -0.085, "mean_absolute_difference_as_percent_of_the_mean_size": 6.2, "mean_absolute_difference_in_changes_between_members_as_percent_of_their_mean_size": 73.3}, "rev-vdW-DF2 against r²SCAN+rVV10": {"on_each_member's_sign": {"agree": 2, "disagree": 0}, "on_each_pair's_order": {"agree": 1, "disagree": 0}, "mean_difference": -0.1, "mean_absolute_difference_as_percent_of_the_mean_size": 7.3, "mean_absolute_difference_in_changes_between_members_as_percent_of_their_mean_size": 26.7}, "RPBE against r²SCAN+rVV10": {"on_each_member's_sign": {"agree": 2, "disagree": 0}, "on_each_pair's_order": {"agree": 1, "disagree": 0}, "mean_difference": 0.5, "mean_absolute_difference_as_percent_of_the_mean_size": 36.4, "mean_absolute_difference_in_changes_between_members_as_percent_of_their_mean_size": 133.3}, "ωB97M-V on a cluster against r²SCAN+rVV10": {"on_each_member's_sign": {"agree": 2, "disagree": 0}, "on_each_pair's_order": {"agree": 1, "disagree": 0}, "mean_difference": 0.15, "mean_absolute_difference_as_percent_of_the_mean_size": 10.9, "mean_absolute_difference_in_changes_between_members_as_percent_of_their_mean_size": 80.0}}}, {"quantity": "the saddle's energy from the gas, in eV", "methods_and_checks": ["Plane-wave PAW DFT on slabs in VASP 6.6.1, with no zero-point terms. A learned potential proposed the structures, r²SCAN+rVV10 converged them, and any other method is a single point on those. This sort of step hasn't been checked against measurements. Where 17 of our saddles' energies from the gas were set against experiments, mostly for small molecules on silicon and metals, r²SCAN+rVV10 was off by 0.38 eV on average (70% of their mean size), and too low in 16. On the same structures the error was 0.30 eV (55%) in rev-vdW-DF2, 0.28 eV (51%) in RPBE. These checks, and any counts of repeated searches, are from calculations in our DFT code, another code. On our DFT code's structures for 81 cases, VASP's barriers and energies differed from that code's by a mean 0.016 eV in r²SCAN+rVV10 (1.4% of their mean size), by 0.009 eV or less in HSE06-D3(BJ) and RPBE (under 1%), and by 0.031 eV in rev-vdW-DF2 (3%). In the 38 quickest of 64 cases that were repeated whole, r²SCAN+rVV10's values differed by a median 0.013 eV (1%). But three of those searches ended with another path or site, and had values up to fourfold, or 1.5 eV, apart. RPBE has no dispersion term, so can put a state that dispersion binds, as it does a large adsorbed molecule, far too high. The methods' agreement is therefore also counted without it. A value “on a cluster” is a hybrid's on the slab, corrected to the named method on a cluster that is cut from it, and so isn't independent of that hybrid's."], "members": [{"member": "Ge", "note": "Its own record lists a doubt.", "r²SCAN+rVV10": 0.85, "HSE06-D3(BJ)": 0.72, "rev-vdW-DF2": 0.73, "RPBE": 2.05, "ωB97M-V on a cluster": 0.98}, {"member": "Ti (monomer)", "note": "Its own record lists a doubt.", "r²SCAN+rVV10": 0.48, "HSE06-D3(BJ)": 0.29, "rev-vdW-DF2": 0.43, "RPBE": 1.7, "ωB97M-V on a cluster": 0.54}], "agreement": {"margin": 0.03, "all methods but RPBE and ωB97M-V on a cluster": {"on_each_member's_sign": {"agree": 2, "disagree": 0}, "on_each_pair's_order": {"agree": 1, "disagree": 0}}, "all methods": {"on_each_member's_sign": {"agree": 2, "disagree": 0}, "on_each_pair's_order": {"agree": 1, "disagree": 0}}, "HSE06-D3(BJ) against r²SCAN+rVV10": {"on_each_member's_sign": {"agree": 2, "disagree": 0}, "on_each_pair's_order": {"agree": 1, "disagree": 0}, "mean_difference": -0.16, "mean_absolute_difference_as_percent_of_the_mean_size": 24.1, "mean_absolute_difference_in_changes_between_members_as_percent_of_their_mean_size": 16.2}, "rev-vdW-DF2 against r²SCAN+rVV10": {"on_each_member's_sign": {"agree": 2, "disagree": 0}, "on_each_pair's_order": {"agree": 1, "disagree": 0}, "mean_difference": -0.085, "mean_absolute_difference_as_percent_of_the_mean_size": 12.8, "mean_absolute_difference_in_changes_between_members_as_percent_of_their_mean_size": 18.9}, "RPBE against r²SCAN+rVV10": {"on_each_member's_sign": {"agree": 2, "disagree": 0}, "on_each_pair's_order": {"agree": 1, "disagree": 0}, "mean_difference": 1.21, "mean_absolute_difference_as_percent_of_the_mean_size": 182.0, "mean_absolute_difference_in_changes_between_members_as_percent_of_their_mean_size": 5.4}, "ωB97M-V on a cluster against r²SCAN+rVV10": {"on_each_member's_sign": {"agree": 2, "disagree": 0}, "on_each_pair's_order": {"agree": 1, "disagree": 0}, "mean_difference": 0.095, "mean_absolute_difference_as_percent_of_the_mean_size": 14.3, "mean_absolute_difference_in_changes_between_members_as_percent_of_their_mean_size": 18.9}}}, {"quantity": "the adsorption energy, in eV", "methods_and_checks": ["Plane-wave PAW DFT on slabs in VASP 6.6.1, with no zero-point terms. A learned potential proposed the structures, r²SCAN+rVV10 converged them, and any other method is a single point on those. This sort of step hasn't been checked against measurements. Where 17 of our saddles' energies from the gas were set against experiments, mostly for small molecules on silicon and metals, r²SCAN+rVV10 was off by 0.38 eV on average (70% of their mean size), and too low in 16. On the same structures the error was 0.30 eV (55%) in rev-vdW-DF2, 0.28 eV (51%) in RPBE. These checks, and any counts of repeated searches, are from calculations in our DFT code, another code. On our DFT code's structures for 81 cases, VASP's barriers and energies differed from that code's by a mean 0.016 eV in r²SCAN+rVV10 (1.4% of their mean size), by 0.009 eV or less in HSE06-D3(BJ) and RPBE (under 1%), and by 0.031 eV in rev-vdW-DF2 (3%). In the 38 quickest of 64 cases that were repeated whole, r²SCAN+rVV10's values differed by a median 0.013 eV (1%). But three of those searches ended with another path or site, and had values up to fourfold, or 1.5 eV, apart. RPBE has no dispersion term, so can put a state that dispersion binds, as it does a large adsorbed molecule, far too high. The methods' agreement is therefore also counted without it. A value “on a cluster” is a hybrid's on the slab, corrected to the named method on a cluster that is cut from it, and so isn't independent of that hybrid's."], "members": [{"member": "Ge", "note": "Its own record lists a doubt.", "r²SCAN+rVV10": -0.6, "HSE06-D3(BJ)": -0.7, "rev-vdW-DF2": -0.6, "RPBE": 0.46, "ωB97M-V on a cluster": -0.68}, {"member": "Ti (monomer)", "note": "Its own record lists a doubt.", "r²SCAN+rVV10": -0.74, "HSE06-D3(BJ)": -0.87, "rev-vdW-DF2": -0.73, "RPBE": 0.61, "ωB97M-V on a cluster": -0.85}], "agreement": {"margin": 0.03, "all methods but RPBE and ωB97M-V on a cluster": {"on_each_member's_sign": {"agree": 2, "disagree": 0}, "on_each_pair's_order": {"agree": 1, "disagree": 0}}, "all methods": {"on_each_member's_sign": {"agree": 0, "disagree": 2}, "on_each_pair's_order": {"agree": 0, "disagree": 1}}, "HSE06-D3(BJ) against r²SCAN+rVV10": {"on_each_member's_sign": {"agree": 2, "disagree": 0}, "on_each_pair's_order": {"agree": 1, "disagree": 0}, "mean_difference": -0.115, "mean_absolute_difference_as_percent_of_the_mean_size": 17.2, "mean_absolute_difference_in_changes_between_members_as_percent_of_their_mean_size": 21.4}, "rev-vdW-DF2 against r²SCAN+rVV10": {"on_each_member's_sign": {"agree": 2, "disagree": 0}, "on_each_pair's_order": {"agree": 1, "disagree": 0}, "mean_difference": 0.005, "mean_absolute_difference_as_percent_of_the_mean_size": 0.7, "mean_absolute_difference_in_changes_between_members_as_percent_of_their_mean_size": 7.1}, "RPBE against r²SCAN+rVV10": {"on_each_member's_sign": {"agree": 0, "disagree": 2}, "on_each_pair's_order": {"agree": 0, "disagree": 1}, "mean_difference": 1.21, "mean_absolute_difference_as_percent_of_the_mean_size": 179.9, "mean_absolute_difference_in_changes_between_members_as_percent_of_their_mean_size": 207.1}, "ωB97M-V on a cluster against r²SCAN+rVV10": {"on_each_member's_sign": {"agree": 2, "disagree": 0}, "on_each_pair's_order": {"agree": 1, "disagree": 0}, "mean_difference": -0.095, "mean_absolute_difference_as_percent_of_the_mean_size": 14.2, "mean_absolute_difference_in_changes_between_members_as_percent_of_their_mean_size": 21.4}}}, {"quantity": "the reaction energy, in eV", "methods_and_checks": ["Plane-wave PAW DFT on slabs in VASP 6.6.1, with no zero-point terms. A learned potential proposed the structures, r²SCAN+rVV10 converged them, and any other method is a single point on those. This sort of step hasn't been checked against measurements. Where 17 of our saddles' energies from the gas were set against experiments, mostly for small molecules on silicon and metals, r²SCAN+rVV10 was off by 0.38 eV on average (70% of their mean size), and too low in 16. On the same structures the error was 0.30 eV (55%) in rev-vdW-DF2, 0.28 eV (51%) in RPBE. These checks, and any counts of repeated searches, are from calculations in our DFT code, another code. On our DFT code's structures for 81 cases, VASP's barriers and energies differed from that code's by a mean 0.016 eV in r²SCAN+rVV10 (1.4% of their mean size), by 0.009 eV or less in HSE06-D3(BJ) and RPBE (under 1%), and by 0.031 eV in rev-vdW-DF2 (3%). In the 38 quickest of 64 cases that were repeated whole, r²SCAN+rVV10's values differed by a median 0.013 eV (1%). But three of those searches ended with another path or site, and had values up to fourfold, or 1.5 eV, apart. RPBE has no dispersion term, so can put a state that dispersion binds, as it does a large adsorbed molecule, far too high. The methods' agreement is therefore also counted without it. A value “on a cluster” is a hybrid's on the slab, corrected to the named method on a cluster that is cut from it, and so isn't independent of that hybrid's."], "members": [{"member": "Ge", "note": "Its own record lists a doubt.", "r²SCAN+rVV10": -0.51, "HSE06-D3(BJ)": -0.77, "rev-vdW-DF2": -0.64, "RPBE": 0.11}, {"member": "Ti (monomer)", "note": "Its own record lists a doubt. In RPBE another of its products lies lower.", "r²SCAN+rVV10": 0.47, "HSE06-D3(BJ)": 0.12, "rev-vdW-DF2": 0.39, "RPBE": 1.2}], "agreement": {"margin": 0.03, "all methods but RPBE": {"on_each_member's_sign": {"agree": 2, "disagree": 0}, "on_each_pair's_order": {"agree": 1, "disagree": 0}}, "all methods": {"on_each_member's_sign": {"agree": 1, "disagree": 1}, "on_each_pair's_order": {"agree": 1, "disagree": 0}}, "HSE06-D3(BJ) against r²SCAN+rVV10": {"on_each_member's_sign": {"agree": 2, "disagree": 0}, "on_each_pair's_order": {"agree": 1, "disagree": 0}, "mean_difference": -0.305, "mean_absolute_difference_as_percent_of_the_mean_size": 62.2, "mean_absolute_difference_in_changes_between_members_as_percent_of_their_mean_size": 9.2}, "rev-vdW-DF2 against r²SCAN+rVV10": {"on_each_member's_sign": {"agree": 2, "disagree": 0}, "on_each_pair's_order": {"agree": 1, "disagree": 0}, "mean_difference": -0.105, "mean_absolute_difference_as_percent_of_the_mean_size": 21.4, "mean_absolute_difference_in_changes_between_members_as_percent_of_their_mean_size": 5.1}, "RPBE against r²SCAN+rVV10": {"on_each_member's_sign": {"agree": 1, "disagree": 1}, "on_each_pair's_order": {"agree": 1, "disagree": 0}, "mean_difference": 0.675, "mean_absolute_difference_as_percent_of_the_mean_size": 137.8, "mean_absolute_difference_in_changes_between_members_as_percent_of_their_mean_size": 11.2}}}]}